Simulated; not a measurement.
{"material": "hydrogenated amorphous silicon, with 10% H", "defect": "electrons trapped by the film itself", "method": "These results are calculated by density functional theory, in the hybrid HSE06 unless a key names another functional. The film is modelled by 6 periodic cells, with no surface, which were chosen from 20 for a low energy, a wide gap and few dangling bonds. First learned NEP potentials quenched them from the melt at about 20 K/ps and a chosen density, with springs against gas molecules, and the learned PET-MAD-S 1.6 annealed those. r²SCAN then aged each by keeping whichever of over 100 local disturbances lowered it, and r²SCAN+rVV10 relaxed it to zero stress. Plain r²SCAN then relaxed its atoms once more. Each site is one cell, with the deepest trap that was found in it at each charge. A plane-wave PAW code relaxed each charge at fixed volume and spin, first in r²SCAN (500 eV) from distorted starts and from the neighbouring charges' structures, and then in HSE06 (450 eV) from the best of those, at Γ. Spin–orbit coupling and zero-point motion are left out. Charged cells have Kumagai and Oba's correction, and vertical levels that of Gake et al., both in our own code, with the film's dielectric constants from perturbation theory in r²SCAN, at Γ in one to three of its cells.", "known_error": "The cell's size and the search weren't tested for this film. In oxides and nitrides each moved a site's level in HSE06 by about 0.2 eV. Three of its six cells have a three-fold Si of their own, and HSE06 gaps about 0.35 eV narrower. A state with no unpaired electron may hold its pair away from any added defect.", "check_against_measurements": "Only one quantity was checked in this film. In HSE06, the U of the dangling bond that an H vacancy leaves was 0.15 eV, with a standard deviation of 0.24 over four sites, against about 0.3 from spin resonance.", "definitions": "A level is the Fermi level at which two relaxed charges are equal in energy, whatever barrier lies between them. A vertical level keeps the atoms of its first charge, and has no attraction between electron and hole. Each method's edges are its own highest filled and lowest empty levels of the same cell with nothing added. They can be tail states, and they and the film's own traps can lie on the miscoordinated atoms that a fast quench leaves. U is the level at which a charge gains an electron less that at which it loses one. A carrier counts as spread if under about half of it lies in a sphere of 15 atoms' volume. So small a cell can't hold a shallow, hydrogen-like state. A state with no unpaired electron is spin-restricted. Each method has its own state of each charge, which is the lowest that it found, except that one with a spread carrier has to be 0.7 eV lower to count. Charges that weren't tried can be lower, as the film itself can trap further carriers. A bond is any contact within 0.45 Å of the covalent radii's sum that no third atom bridges at over 80°. An atom's spin or share is that in its Voronoi cell.", "charges_tried": ["0", "−1"], "charges_left_out_as_too_large_for_the_cell": ["−2"], "site": "4 of 6", "the_host_cells_atoms_by_number_of_bonds_in_r2scan": {"H": {"1": 11, "2": 1}, "Si": {"3": 1, "4": 107}}, "structure_before_relaxing_made_from_the_r2scan_host": {"lattice_angstrom": [[13.581, -0.206, 0.248], [-0.207, 13.053, -0.14], [0.248, -0.138, 13.376]], "positions_angstrom": {"H1": [2.17, 3.39, 1.08], "H2": [5.77, 2.52, 12.48], "H3": [12.28, 5.28, 12.33], "H4": [12.05, 3.22, 13.26], "H5": [5.74, 3.23, 9.55], "H6": [14.15, -0.77, 11.15], "H7": [0.99, 3.42, 12.74], "H8": [5.94, 6.22, 11.55], "H9": [10.43, 5.16, 1.02], "H10": [8.73, 6.18, 11.32], "H11": [5.93, 4.33, 0.89], "H12": [11.37, 7.26, 12.55], "Si13": [7.59, 6.58, 8.43], "Si14": [2.72, 5.89, 11.9], "Si15": [2.34, 10.78, 8.8], "Si16": [9.58, 8.29, 5.12], "Si17": [10.47, 1.84, 9.21], "Si18": [8.35, 0.92, 6.34], "Si19": [11.95, 1.81, 3.54], "Si20": [11.71, 10.77, 2.85], "Si21": [4.75, 9.83, 0.87], "Si22": [0.21, 11.81, 2.13], "Si23": [5.7, 9.94, 6.68], "Si24": [9.87, 0.79, 2.88], "Si25": [13.63, 0.85, 2.16], "Si26": [2.68, 3.0, 4.03], "Si27": [4.67, 10.69, 8.64], "Si28": [2.03, 8.87, 12.68], "Si29": [3.86, 8.01, 2.1], "Si30": [6.72, 10.51, 2.04], "Si31": [1.88, 3.67, 11.56], "Si32": [0.34, 7.57, 2.32], "Si33": [9.17, 1.96, 12.79], "Si34": [-0.16, 11.93, 12.04], "Si35": [11.81, 4.16, 3.79], "Si36": [11.49, 11.51, 5.07], "Si37": [4.67, 7.91, 6.55], "Si38": [4.39, 9.03, 12.04], "Si39": [8.19, 4.11, 3.07], "Si40": [12.5, 0.18, 13.74], "Si41": [8.01, 9.64, 10.96], "Si42": [10.13, 5.25, 2.48], "Si43": [8.06, 6.68, 6.09], "Si44": [12.2, 11.51, 8.49], "Si45": [4.94, 1.28, 12.44], "Si46": [5.82, 6.94, 2.85], "Si47": [11.76, 8.56, 2.05], "Si48": [3.49, 1.24, 7.74], "Si49": [12.86, 10.42, 6.53], "Si50": [2.13, 8.8, 3.48], "Si51": [4.09, 4.81, 7.74], "Si52": [0.27, 3.99, 9.92], "Si53": [10.41, 1.86, 6.83], "Si54": [8.4, 12.63, 4.33], "Si55": [4.06, 0.86, 1.24], "Si56": [4.13, 2.96, 9.12], "Si57": [2.16, 11.14, 3.13], "Si58": [11.66, 10.28, 11.78], "Si59": [3.2, 1.82, 10.97], "Si60": [9.65, 11.39, 11.03], "Si61": [8.19, 2.1, 1.83], "Si62": [9.29, 10.64, 5.35], "Si63": [12.92, 6.66, 6.15], "Si64": [7.93, 10.28, 7.26], "Si65": [2.73, 12.19, 5.11], "Si66": [2.14, 2.15, 1.92], "Si67": [11.53, 8.44, 6.44], "Si68": [5.99, 1.26, 2.61], "Si69": [8.57, 4.48, 5.44], "Si70": [9.81, 7.54, 2.93], "Si71": [4.99, 3.13, 3.77], "Si72": [2.37, 1.36, 5.71], "Si73": [12.83, 5.73, 11.02], "Si74": [12.43, 1.98, 10.42], "Si75": [5.23, -0.26, 7.78], "Si76": [5.17, 6.72, 8.61], "Si77": [2.31, 5.3, 4.46], "Si78": [9.01, 5.41, 10.06], "Si79": [5.91, 6.49, 5.19], "Si80": [4.71, 6.88, 11.03], "Si81": [10.44, 12.11, 1.43], "Si82": [8.86, 3.09, 10.56], "Si83": [7.68, 8.29, 2.01], "Si84": [2.53, 8.63, 5.81], "Si85": [12.07, 0.77, 5.63], "Si86": [1.17, 11.13, 0.08], "Si87": [5.72, 10.48, 10.77], "Si88": [12.0, 5.0, 7.45], "Si89": [2.26, 0.14, 9.44], "Si90": [2.01, 5.26, 6.81], "Si91": [0.98, 8.79, 9.16], "Si92": [11.07, 8.55, 13.23], "Si93": [10.83, 8.21, 8.66], "Si94": [13.64, 0.37, 9.13], "Si95": [0.28, 1.62, 6.76], "Si96": [6.03, 4.7, 2.34], "Si97": [8.15, 12.44, 7.97], "Si98": [8.72, 8.93, 13.18], "Si99": [7.16, 2.62, 9.05], "Si100": [13.9, 3.66, 7.83], "Si101": [7.25, 3.0, 6.71], "Si102": [10.15, 12.52, 9.06], "Si103": [5.03, 11.83, 5.49], "Si104": [3.26, 11.65, 1.11], "Si105": [13.64, 5.63, 4.15], "Si106": [1.68, 10.7, 6.53], "Si107": [2.15, 7.15, 0.7], "Si108": [6.26, 12.27, 3.56], "Si109": [11.16, 6.03, 9.39], "Si110": [1.09, 7.43, 11.05], "Si111": [5.42, 4.19, 5.86], "Si112": [6.36, -0.34, 11.52], "Si113": [8.05, 12.92, -1.04], "Si114": [10.74, 3.93, 5.87], "Si115": [11.54, 1.96, 12.63], "Si116": [8.63, 11.18, 14.0], "Si117": [6.75, 0.4, 9.36], "Si118": [1.17, 7.41, 7.2], "Si119": [12.38, 9.54, 9.73], "Si120": [8.54, 8.68, 8.9]}}, "gap_in_hse06_ev": 1.37, "gap_in_r2scan_ev": 0.99, "levels": [{"charges": "0/−1", "above_valence_edge_in_hse06_ev": 1.02, "below_conduction_edge_in_hse06_ev": 0.34, "above_valence_edge_in_r2scan_ev": 0.77}], "vertical_levels": [{"from_charge": "−1", "to_charge": "0", "above_valence_edge_in_hse06_ev": 0.58, "below_conduction_edge_in_hse06_ev": 0.79}], "states_in_hse06": [{"charge": "0", "unpaired_electrons": 0, "lowest_of_the_charges_tried_at_fermi_levels": "below 1.02 eV", "unpaired_electrons_tried_in_either_method": [0], "starts": {"HSE06": 1, "r²SCAN": 2}, "largest_force_ev_per_angstrom": 0.024}, {"charge": "−1", "unpaired_electrons": 1, "carriers": "bound", "lowest_of_the_charges_tried_at_fermi_levels": "above 1.02 eV", "correction_included_in_hse06_ev": 0.11, "shortest_new_or_shortened_bonds_of_the_film": ["Si56–Si99 at 2.47 Å"], "atoms_with_most_spin": [{"atom": "Si56", "spin": 0.19, "bonds": "Si at 2.29, Si at 2.31, Si at 2.36, Si at 2.47 Å"}, {"atom": "Si82", "spin": 0.15, "bonds": "Si at 2.39, Si at 2.40, Si at 2.42, Si at 2.53 Å"}, {"atom": "Si117", "spin": 0.15, "bonds": "Si at 2.29, Si at 2.32, Si at 2.32, Si at 2.40 Å"}], "other_minima": [{"uncorrected_energy_over_this_in_hse06_ev": 0.32, "unpaired_electrons": 1, "carriers": "some spread over the cell"}], "unpaired_electrons_tried_in_either_method": [1], "starts": {"HSE06": 6, "r²SCAN": 11}, "largest_force_ev_per_angstrom": 0.009, "relaxed_positions_of_atoms_that_moved_over_0.15_angstrom": {"H5": [6.39, 4.2, 9.89], "Si56": [4.34, 2.83, 9.0], "Si99": [6.8, 2.91, 9.17]}}], "converged_relaxations_on_16_vcpus": {"HSE06": {"count": 7, "median_seconds": 148, "longest_seconds": 276}, "r²SCAN": {"count": 13, "median_seconds": 64, "longest_seconds": 150}}}